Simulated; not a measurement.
{"formula": "Sr5Nb4O15", "space_group": "P-3c1", "property": "Seebeck coefficient against doping and temperature", "of": {"carriers": "electrons"}, "method": {"name": "Boltzmann equation at a constant relaxation time, on HSE06's bands with spin–orbit coupling, as our own script fitted them to its levels and r²SCAN's", "program": "The DFT code and BoltzTraP2 26.3.1", "known_error": "In our only tests with gaps over 1 eV in r²SCAN, on three oxides and TiCoSb, whose gaps reach 2.2 eV, it fell short of all 14 measured coefficients, typically by a third. Our checks add no k-points between the lines that a note describes, so a value can occasionally be off by several times what they show, above all where many bands cross near an edge, as in a supercell."}, "notes": ["Each mass is that of one parabolic band with as many electrons and the same conductivity or Seebeck coefficient.", "While one sign of carrier conducts, the coefficient depends on how the relaxation time changes with energy, and not on its length. The second set of values has scattering in proportion to the density of states, which in doped crystals missed measurements by more, nearly always falling short, and sometimes had the wrong sign.", "Doping only moves the Fermi level in the static crystal's bands, which is crude at 10²¹ per cm³. Phonon drag and polarons are left out, and whether the crystal can be so doped or so heated isn't calculated.", "The remaining notes are on the crystal's structure and ground state.", "In a wide-gap oxide of Ti, V, Nb, Ta, Mo or W, the gap in r²SCAN is typically 0 to 15% below the measured edge of absorption, by our tests."], "caution": "Some of these results are doubtful; see the notes after them.", "structure": {"cell": {"a": 5.671, "c": 22.955}, "sites": [["Sr", "2a", 0, 0, 0.25], ["Sr", "4d", "1/3", "2/3", 0.0297], ["Sr", "4d", "1/3", "2/3", 0.3584], ["Nb", "4c", 0, 0, 0.0906], ["Nb", "4d", "1/3", "2/3", 0.1972], ["O", "6f", 0.4571, 0, 0.25], ["O", "12g", 0.1025, 0.3322, 0.4444], ["O", "12g", 0.12, 0.3321, 0.6539]], "relaxed_in": "r²SCAN", "starting_structure": "a measured one from the Crystallography Open Database"}, "values": {"net_doping_per_cm3": [1e+18, 1e+19, 1e+20, 1e+21], "seebeck_coefficient_microvolt_per_K": {"300 K": [-564, -368, -198, -133], "600 K": [-736, -538, -348, -182], "900 K": [-794, -596, -399, -209]}, "seebeck_coefficient_with_scattering_by_density_of_states_microvolt_per_K": {"300 K": [-480, -284, -105, -57], "600 K": [-620, -422, -236, -134], "900 K": [-725, -528, -336, -190]}, "seebeck_coefficient_by_axis_microvolt_per_K": {"a": {"300 K": [-567, -371, -199, -134], "600 K": [-737, -540, -349, -182], "900 K": [-795, -597, -400, -209]}, "c": {"300 K": [null, null, null, null], "600 K": [null, null, null, null], "900 K": [null, null, null, null]}}, "conductivity_over_relaxation_time_1e18_per_ohm_m_s": {"300 K": [0.016, 0.16, 1.4, 12], "600 K": [0.013, 0.13, 1.3, 12], "900 K": [0.012, 0.12, 1.2, 12]}, "conductivity_over_relaxation_time_by_axis_1e18_per_ohm_m_s": {"a": {"300 K": [0.024, 0.24, 2.1, 17], "600 K": [0.019, 0.19, 1.9, 18], "900 K": [0.018, 0.18, 1.8, 18]}, "c": {"300 K": [null, null, null, null], "600 K": [null, null, null, null], "900 K": [null, null, null, null]}}, "fermi_level_above_the_conduction_band_bottom_eV": {"300 K": [-0.1, -0.04, 0.03, 0.13], "600 K": [-0.29, -0.17, -0.04, 0.11], "900 K": [-0.49, -0.31, -0.13, 0.07]}, "conductivity_mass_in_electron_masses": {"300 K": [1.7, 1.7, 2.0, 2.4], "600 K": [2.2, 2.2, 2.2, 2.3], "900 K": [2.3, 2.3, 2.3, 2.4]}, "seebeck_mass_in_electron_masses": {"300 K": [1.7, 1.8, 2.0, 5.2], "600 K": [3.3, 3.3, 3.4, 4.1], "900 K": [3.4, 3.4, 3.5, 3.4]}, "highest_power_factor_over_relaxation_time_1e10_W_per_m_K2_s": {"300 K": 21, "600 K": 40, "900 K": 52}, "doping_at_that_power_factor_per_cm3": {"300 K": 1e+21, "600 K": 1e+21, "900 K": 1e+21}, "seebeck_coefficient_at_that_power_factor_microvolt_per_K": {"300 K": -133, "600 K": -182, "900 K": -209}, "gap_of_these_bands_eV": 4.38}, "ground_state": {"method": "r²SCAN", "program": "dft", "energy_above_hull_meV_per_atom": 0, "magnetic_order": "none"}, "notes_on_the_results": {"notes": ["The bands are r²SCAN's, corrected by a fit to HSE06's own levels at 23 k-points. Near the edges the fit misses a point that is left out of it by about 3 meV, on average.", "The bands have a gap of 4.38 eV, against a gap of 3.41 eV in r²SCAN with spin–orbit coupling.", "The sums count the calculated bands' states within 1.2 eV of the band edges, with BoltzTraP2's limit on the Fermi function's argument (fd._FD_XMAX) set to 60. For the second set, our script finds the mean squared velocity at each energy in bins of 0.005 meV, on up to eight randomly shifted k-meshes.", "BoltzTraP2 interpolated the bands from 180 k-points that symmetry leaves distinct, and misses further points near the edges by about 2 meV. The crystal's lattice planes lie up to 23.0 Å apart, so each k-point near a band edge was put on a line of 16 across the zone, at right angles to those planes. As a check, the sums were repeated with lines of half as many, and with a Fourier series that is smoother from one line to the next, each time with other random shifts. That changes the given tables of Seebeck coefficients and conductivities by 5% or less, with a coefficient's size taken as at least 86 μV/K and at most 500. Any that it changes by over 5%, or doesn't give, is null, as is an axis's coefficient wherever its conductivity is. So is any mass or power factor that rests on one, or itself changes by over 10%, or whose best doping isn't settled. The values along an axis are null wherever it conducts under 2% as well as the best, since the fit's errors of a few meV can exceed the bands' own dispersion along it.", "The values without an axis are for grains of all orientations side by side. It can conduct under 5% as well along c as it does at best, so the coefficient there is of little use.", "The highest power factor is sought among the dopings of 10¹⁷ to 10²¹ per cm³ that give the coefficient the carriers' own sign, and leave the Fermi level within 0.5 eV of the gap. At 300, 600 and 900 K it is still rising at one of those limits."]}, "run_times": {"this_property": ["r²SCAN+SOC single point with band energies, 4 runs (48 atoms, 16 k-points): from 23 s (bands at 3 k-points) to 1.9 min (bands at 37 k-points) on 16 vCPUs (AMD EPYC), summing to 3.8 min.", "Gaussian-process model of a hybrid's correction to the bands, 3 runs: 2 s each on 4 vCPUs (AMD EPYC), summing to 6 s.", "HSE06+SOC single point with band energies, 4 runs (48 atoms, 9 k-points, light settings): from 6.9 min (bands at 2 k-points) to 17 min (bands at 6 k-points) on 8 vCPUs (AMD EPYC), summing to 53 min.", "r²SCAN+SOC single point with band energies, 4 runs (48 atoms, 16 k-points): from 2.7 min to 3.4 min (both of those: bands at 37 k-points) on 16 vCPUs (Intel Xeon), summing to 12 min.", "BoltzTraP2, band interpolation and Boltzmann transport, 3 runs (48 atoms, 44 bands): from 23 s (92 irreducible k-points) to 78 s (180 irreducible k-points) on 4 vCPUs (AMD EPYC), summing to 2.8 min.", "Together these used 12 vCPU-hours."]}}